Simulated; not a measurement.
{"formula": "MgPdPt2O6", "space_group": "Cmmm", "property": "point defect", "of": {"defect": "Pd vacancy"}, "method": {"name": "HSE06 supercell at one k-point, with the atoms held where r²SCAN left them after a search in PBEsol, and corrected for its size", "program": "VASP 6.6.1, with our DFT code for the band gap and the permittivities, and pydefect 0.10.1 for the correction"}, "notes": ["Charges from +2 to −2 were calculated, in a supercell of 80 atoms whose images lie 9.5 Å apart. There, at one mean-value k-point, away from Γ, VASP relaxed 22 defect structures with PBEsol, and then, with r²SCAN, the best at each charge that the defect held. A relaxation stops, often at its first step in the second functional, once it is predicted to gain under 4 meV more in the first or 8 meV in the second, and that gain is counted. One that runs out of steps may have up to 50 meV left. The size correction (after Kumagai and Oba) uses a static permittivity of 11.5 to 13.6 by axis.", "VASP then ran HSE06 on four of the defect's structures and on the perfect cell, with the atoms held. Those are the states that were stable in r²SCAN or might become so, and the hybrid hasn't tested any other charge. The valence-band top is the perfect cell's highest level, moved by r²SCAN's step from its k-point to the true top, and the gap of 2.2 eV is HSE06's by our DFT code. These values leave out spin–orbit coupling, which hardly changes the ground state's gap."], "caution": "Some of these results are doubtful; see the notes after them.", "values": {"stable_charges": null, "transition_levels": null}, "structure": {"cell": {"a": 7.079, "b": 9.92, "c": 3.17}, "sites": [["Mg", "2a", 0, 0, 0], ["Pd", "2b", 0.5, 0, 0], ["Pt", "4f", 0.25, 0.25, 0.5], ["O", "4j", 0, 0.1482, 0.5], ["O", "8p", 0.2125, 0.3723, 0]], "relaxed_in": "r²SCAN", "starting_structure": "a calculated one from the Open Quantum Materials Database"}, "ground_state": {"method": "r²SCAN", "program": "our DFT code", "energy_above_hull_meV_per_atom": 0, "magnetic_order": "none"}, "notes_on_the_results": {"notes": ["Its levels in HSE06 aren't settled, since not every run finished soundly.", "Counting from the valence-band top, the study from r²SCAN's energies, in the same gap, has (0/−1) at 0.31 eV; (−1/−2) at 0.74 eV.", "These further numbers aren't settled. By HSE06's own states, at −1 and −2, (−1/−2) lies 0.30 eV above the valence-band top.", "The remaining notes are on the crystal's structure and ground state.", "In our tests on compounds of Rh, Ir, Pd, Pt or Au with oxygen or a halogen, so narrow a gap in r²SCAN was typically 45 to 65% narrower than HSE06's, which may itself be too wide."], "on_the_method": {"known_error": "This sort of defect wasn't checked systematically, but donors' levels deeper than 0.1 eV were 0.3 eV from measured ones on average, and anion vacancies' 0.5 eV."}}, "run_times": {"this_property": ["Our DFT code, r²SCAN single point (10 atoms, 105 k-points): 7 s on 4 vCPUs (AMD EPYC).", "Our DFT code, HSE06 single point with band energies (10 atoms, 150 k-points, bands at 5 k-points): 94 s on 16 vCPUs (AMD EPYC).", "Our DFT code, r²SCAN single point with band energies (10 atoms, 150 k-points, bands at 4 k-points): 8 s on 4 vCPUs (AMD EPYC).", "Our DFT code, r²SCAN DFPT Γ-point phonons, permittivity and Born charges with their ground state (10 atoms, 240 k-points, further k-points of its own for the field's response): 43 s on 16 vCPUs (AMD EPYC).", "pydefect, finite-size charge corrections, 31 runs: 2 to 5 s each on 4 vCPUs, summing to 78 s.", "Its runs, timed or not, include those on the perfect crystal, and the semilocal search for the defect's structures."]}}